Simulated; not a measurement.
{"film": "amorphous Ga–Zn oxide (Ga:Zn = 1:1)", "defect": "an oxygen vacancy", "method": "Plane-wave PAW DFT in VASP 6.6.1, with the potentials In_d, Ga_d_GW, Zn, O and H, at 450 eV, in a periodic amorphous cell of about 72 metal atoms, made self-consistent at the one k-point (¼, ¼, ¼). Each run begins with a rough one in PBEsol, which in a charged cell gives a BRMIX warning, as it starts from neutral atoms. Every run is a single point at a structure that r²SCAN relaxed in our DFT code, in a cell that a learned potential had quenched. A defect's structure is a minimum from a search about one site. It needn't be the lowest there, nor its charge the stable one. The cell has one defect for about 100 O, and a uniform background cancels any charge. Its O are matched to the perfect film's by the least movement, which also names any vacant site, and a distance from the defect is from the nearest of that site and its H. r²SCAN and LAK are meta-GGAs, and HSE06 is a screened hybrid. A hyperfine coupling, as ESR or ENDOR sees it, is between the cell's one unpaired electron and a nucleus, with the atoms at rest, scalar relativity and no spin–orbit coupling. It has an isotropic (Fermi contact) part and a dipolar one, and its principal values include both. The core's polarisation is included for O, and left out for the metals. The nuclear g-factors are 5.586 for ¹H, −0.758 for ¹⁷O, 1.231 for ¹¹⁵In, 1.344 for ⁶⁹Ga and 0.350 for ⁶⁷Zn, from PySCF's table. An atom's spin is that within its own sphere, so the atoms' spins add up to less than one, and H's small sphere holds only about 37% of a neutral H atom's. The spread is the share of the atoms over which the spin lies, by the participation ratio of their spins' sizes. The pattern's standard deviation is that in field of all the ESR lines together, resolved splittings included, from the couplings of all the cell's In, Ga and H, taken as those isotopes, over all directions, at a g of 2 and in a much greater field. It isn't one line's width, and where one nucleus gives most of it, ESR may see separate lines. In, Ga and Zn count as bonded to O within 2.65, 2.35 and 2.5 Å, and to H within 2.45, 2.2 and 2.25, and H to O within 1.3.", "film's_making": "The film is modelled by 8 cubic, periodic and stoichiometric cells of 162 atoms, with no surface and no hydrogen of their own. A learned potential cooled each from a melt, at 10 K/ps from 1,900 to 700 K, at no pressure. r²SCAN relaxed the cells to zero pressure, though a cube keeps a shear stress of about 1 GPa, and aged them: it put a vacancy (neutral, and +2) or a proton at each O, or a hydride beside each metal atom, relaxed, undid that and relaxed again, and kept any form that was over 0.04 eV lower with no O–O or metal–metal bond. A wider search can still find lower ones. A sputtered or ALD film isn't made so, and its structure may differ.", "known_errors": "Such a form is almost never the stable one, and many sites have none. Of about 2,100, 99% lay over the mean of the two neighbouring charges in HSE06, and a neutral H atom by 1.7 to 3.2 eV. In eight small radicals in r²SCAN, each element's largest principal values were on average within 3% of those of PySCF with all electrons. In another, whose spin lies in a p orbital of O, r²SCAN's isotropic part there was 50% too large, and HSE06's 4%. At a Zn with spin in its d shell, the core's term that is left out can exceed the isotropic coupling. In six defects' cells in r²SCAN, four k-points moved the largest isotropic coupling by at most 3%, though in three the gap closed, so a larger cell, which wasn't tried, might not hold the electron so. LAK's and HSE06's values are at r²SCAN's structure, and would differ at their own. No second code has repeated a film.", "lab_check": "Against the largest principal values at ten nuclei, of interstitial Zn in ZnSe, H in CaF₂, muonium in MgO and the radicals ZnH, GaO and InO, HSE06's median miss was 5%, with eight within 30%, which passes our bars of 15% and three quarters. r²SCAN's was 5%, and LAK's 6%. But the only Ga and In among them, in GaO and InO, were 46 and 68% too small in HSE06, 30 and 44% in r²SCAN, and 10 and 12% in LAK. We found no measured coupling of a vacancy, or in a film.", "series": "Hyperfine couplings: oxygen vacancies in amorphous Ga–Zn oxide (Ga:Zn = 1:1)", "cell": {"name": "cell 6, site 135", "atoms_with_no_defect": "Ga36 Zn36 O90", "side_Å": 12.66, "film's_density_g/cm³": 5.17}, "charge": "+1", "metals_about_the_vacant_site_in_the_perfect_film": "GaZn3", "atoms_within_4_Å_of_the_defect_or_described_below,_by_their_numbers_in_this_cell,_xyz_in_Å": "the vacant site: 0.00 0.00 0.00; Zn 38: 0.22 -1.73 0.67; Zn 46: -1.46 1.04 -0.72; Ga 24: 0.51 0.99 1.64; Zn 68: 1.07 -0.25 -1.79; O 116: -0.05 -0.70 2.33; O 118: 1.36 2.11 0.38; O 144: -0.67 0.38 -2.43; O 113: -0.83 2.09 2.24; O 72: 2.14 -2.23 0.84; O 91: -0.96 2.83 -1.39; O 95: 1.59 -2.20 -1.97; O 134: 2.76 0.52 -1.98; O 97: -0.72 -3.35 0.38; O 148: 2.15 0.91 2.56; O 83: -3.28 -1.23 0.38; O 127: -3.16 1.75 -0.18; O 122: -1.84 -2.33 -2.21; Zn 52: 0.58 3.63 -0.59; Ga 11: -0.62 2.17 -3.07; Zn 43: -2.66 2.41 1.59; Ga 0: 3.10 2.17 1.12; Zn 63: -1.34 -1.09 -3.60; Zn 69: 3.37 -0.91 1.95; Ga 28: 0.85 -1.17 3.88", "electrons": "one more than O²⁻, OH⁻, H⁻ and H₂ need", "spin's_spread": {"r²SCAN": 0.087, "LAK": 0.087, "HSE06": 0.078}, "atom_with_the_most_spin_in_its_sphere": {"r²SCAN": "Zn 38", "LAK": "Zn 38", "HSE06": "Zn 38"}, "nuclei,_which_are_any_H_and_the_atoms_with_the_most_spin_or_contact_density": [{"nucleus": "⁶⁷Zn of atom 38", "neighbours": "O at 1.90, 1.97 and 1.99 Å; nearest metal Ga at 2.90 Å", "from_the_defect_Å": 1.87, "in_the_perfect_film": "O at 1.90, 1.95, 1.98 and 2.05 Å; nearest metal Ga at 2.83 Å", "moved_from_there_Å": 0.18, "spin_in_s,_p_and_d": {"r²SCAN": "0.031 0.034 0.008", "LAK": "0.029 0.034 0.008", "HSE06": "0.032 0.035 0.007"}, "isotropic_coupling_MHz": {"r²SCAN": 138, "LAK": 128, "HSE06": 140}, "principal_values_MHz": {"r²SCAN": [130, 132, 152], "LAK": [119, 121, 143], "HSE06": [132, 134, 154]}}, {"nucleus": "⁶⁷Zn of atom 46", "neighbours": "O at 1.92, 1.98 and 1.99 Å; nearest metal Ga at 2.73 Å", "from_the_defect_Å": 1.93, "in_the_perfect_film": "O at 1.93, 1.95, 2.01 and 2.03 Å; nearest metal Ga at 2.74 Å", "moved_from_there_Å": 0.05, "spin_in_s,_p_and_d": {"r²SCAN": "0.031 0.032 0.007", "LAK": "0.029 0.032 0.008", "HSE06": "0.032 0.032 0.006"}, "isotropic_coupling_MHz": {"r²SCAN": 140, "LAK": 126, "HSE06": 140}, "principal_values_MHz": {"r²SCAN": [133, 136, 152], "LAK": [118, 121, 139], "HSE06": [133, 135, 152]}}, {"nucleus": "¹⁷O of atom 144", "neighbours_(and_how_many_O_each_metal_has)": "Ga at 1.90 Å (4 O), Zn at 1.96 Å (3 O), Zn at 1.99 Å (3 O), Zn at 2.00 Å (4 O)", "from_the_defect_Å": 2.55, "in_the_perfect_film": "Ga at 1.85 Å (4 O), Zn at 1.94 Å (4 O), Zn at 2.03 Å (4 O), Zn at 2.04 Å (4 O)", "moved_from_there_Å": 0.16, "spin_in_s,_p_and_d": {"r²SCAN": "0.007 0.051 0.000", "LAK": "0.007 0.055 0.000", "HSE06": "0.007 0.049 0.000"}, "isotropic_coupling_MHz": {"r²SCAN": -62.1, "LAK": -63.4, "HSE06": -63.7}, "principal_values_MHz": {"r²SCAN": [-51.5, -51.9, -82.7], "LAK": [-53.1, -53.5, -83.7], "HSE06": [-53.2, -53.6, -84.1]}}, {"nucleus": "¹⁷O of atom 116", "neighbours_(and_how_many_O_each_metal_has)": "Ga at 1.86 Å (4 O), Ga at 1.91 Å (4 O), Zn at 1.97 Å (3 O)", "from_the_defect_Å": 2.43, "in_the_perfect_film": "Ga at 1.80 Å (4 O), Zn at 1.98 Å (4 O), Ga at 2.02 Å (5 O)", "moved_from_there_Å": 0.2, "spin_in_s,_p_and_d": {"r²SCAN": "0.009 0.046 0.000", "LAK": "0.009 0.048 0.000", "HSE06": "0.010 0.045 0.000"}, "isotropic_coupling_MHz": {"r²SCAN": -84, "LAK": -85, "HSE06": -86}, "principal_values_MHz": {"r²SCAN": [-75, -75, -102], "LAK": [-76, -77, -103], "HSE06": [-76, -76, -104]}}, {"nucleus": "⁶⁷Zn of atom 68", "neighbours": "O at 1.86, 1.96 and 2.02 Å; nearest metal Zn at 2.99 Å", "from_the_defect_Å": 2.1, "in_the_perfect_film": "O at 1.89, 1.98, 2.04 and 2.07 Å; nearest metal Zn at 2.91 Å", "moved_from_there_Å": 0.13, "spin_in_s,_p_and_d": {"r²SCAN": "0.009 0.015 0.011", "LAK": "0.007 0.015 0.012", "HSE06": "0.011 0.016 0.009"}, "isotropic_coupling_MHz": {"r²SCAN": 40.3, "LAK": 30.5, "HSE06": 44.6}, "principal_values_MHz": {"r²SCAN": [35.1, 37.2, 48.6], "LAK": [24.9, 27.0, 39.5], "HSE06": [39.4, 41.3, 53.0]}}, {"nucleus": "⁶⁹Ga of atom 28", "neighbours": "O at 1.78, 1.86, 1.90 and 1.91 Å; nearest metal Ga at 2.76 Å", "from_the_defect_Å": 4.15, "in_the_perfect_film": "O at 1.78, 1.80, 1.90 and 1.92 Å; nearest metal Ga at 2.73 Å", "moved_from_there_Å": 0.08, "spin_in_s,_p_and_d": {"r²SCAN": "0.007 0.007 0.001", "LAK": "0.007 0.007 0.001", "HSE06": "0.007 0.007 0.001"}, "isotropic_coupling_MHz": {"r²SCAN": 146, "LAK": 137, "HSE06": 133}, "principal_values_MHz": {"r²SCAN": [140, 141, 155], "LAK": [131, 132, 147], "HSE06": [128, 128, 142]}}], "ESR_pattern's_standard_deviation_mT": {"whole": {"r²SCAN": 7.5, "LAK": 6.6, "HSE06": 7.2}, "without_the_nucleus_that_adds_most": {"r²SCAN": 4.7, "LAK": 3.7, "HSE06": 4.8}}, "run_times": ["r²SCAN single point with spin, and hyperfine couplings, in VASP (161 atoms): 1,029 s on 16 vCPUs (Intel Xeon).", "LAK single point with spin, and hyperfine couplings, in VASP (161 atoms): 1,738 s on 16 vCPUs (AMD EPYC).", "HSE06 single point with spin, and hyperfine couplings, in VASP (161 atoms): 4,392 s on 32 vCPUs (AMD EPYC)."]}